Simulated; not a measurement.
{"formula": "Y2Si2O7", "space_group": "C2/m", "property": "core-level shift in X-ray photoemission", "of": {"line": "Y 3d", "reference": "yttrium, in space group 194"}, "method": {"name": "r²SCAN without spin–orbit coupling, with a core electron taken out of one atom in a supercell of 55 atoms, and the valence electrons relaxed (ΔSCF). Our own script subtracts the reference crystal's result", "program": "VASP 6.6.1, with our DFT code and pydefect 0.10.1 for a charged supercell's images", "known_error": "In our tests on 16 lines of oxides with a gap, 11 shifts were 0.4 to 1.5 eV above the measured ones, by 1.1 on average, and the others, which were Ti's and those of the narrow-gap Bi₂O₂Se, were up to 0.8 below them."}, "notes": ["The hole leaves the supercell charged. The screening part includes a correction of +0.76 eV for its periodic images, with the electrons' permittivity of 2.9 to 3.1 that our DFT code gives in r²SCAN.", "Counted from the valence band's top, as the known error's measurements of such crystals are too, a shift tells as much of that top as of the atom's charge. Counted from the Fermi level, as most spectra are, the line would lie higher by up to that top's real distance from the conduction band. The top is r²SCAN's, whose error differs between kinds of state, so a small shift between two crystals with unlike tops may be the functional's.", "A positive shift is a higher binding energy than the reference's. The initial-state part is from the level's depth in the ground state, and the screening part is positive where the hole is screened less well than in the reference. Satellites, vibrations and surfaces are left out.", "The level's depth is from the crystal's own cell, and the screening part from two runs of the supercell with the same settings, with the hole and without. There the hole's atom is a species of its own, and the others may have softer PAW files.", "The reference was calculated at its measured structure.", "The remaining notes are on the crystal's structure and ground state.", "The gap in r²SCAN is typically 20 to 30% too narrow, by our tests."], "values": {"binding_energy_from_the_valence_band_top_eV": 155.32, "binding_energy_shift_eV": -0.48, "initial_state_part_eV": -3.31, "screening_part_eV": 2.83, "counted_from": "the valence band's top", "reference_counted_from": "the Fermi level"}, "structure": {"cell": {"a": 6.884, "b": 8.992, "c": 4.732, "beta": 101.8}, "sites": [["Y", "4g", 0, 0.3065, 0], ["Si", "4i", 0.2179, 0, 0.4128], ["O", "2c", 0, 0, 0.5], ["O", "4i", 0.3798, 0, 0.7144], ["O", "8j", 0.2357, 0.1489, 0.2224]], "relaxed_in": "r²SCAN", "starting_structure": "a measured one from the Crystallography Open Database"}, "ground_state": {"method": "r²SCAN", "program": "our DFT code", "energy_above_hull_meV_per_atom": 0, "magnetic_order": "none"}, "run_times": {"this_property": ["Our DFT code, r²SCAN DFPT permittivity and Born charges with their ground state (11 atoms, 75 k-points, 75-point k-mesh for the density and further k-points of its own for the field's response): 7 s on 16 vCPUs (AMD EPYC).", "pydefect, image-charge correction: 2 s on 4 vCPUs (AMD EPYC).", "Its runs, timed or not, include those on its reference."]}}